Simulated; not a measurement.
{"layers_of": "F", "formula": "F", "series": "Only the coverage changes.", "face": "Ni₂Al₃(10-11)", "about": "Part of a network of reactions for the thermal atomic layer deposition of Ni2Al3 on itself. The slab was cut from the crystal at rev-vdW-DF2's lattice (a = 4.023, c = 4.895 Å), and is 8.5 Å thick, with its lowest 56% of atoms held and Al outermost. In rev-vdW-DF2 it had the lowest surface energy of 27 endings of 9 low-index faces that aren't polar, each in its smallest cell, at chemical potentials midway between those of the film's equilibria with its two neighbouring solids. In rev-vdW-DF2's tests of this slab with Cl, CO and an adatom, a finer k-mesh than the energies' moved an energy of adsorption by up to 0.01 eV (0.9%), a wider cell (where the site was the same) by 0.01 eV (0.9%), and more held layers by 0.04 eV (2.9%), where the percentages are of those energies' mean size.", "method": "Plane-wave PAW DFT in our DFT code. rev-vdW-DF2 made the structures and vibrations, from starts that learned potentials proposed, and r²SCAN+rVV10, optB88-vdW and RPBE are single points on those structures. optB88-vdW is close kin to rev-vdW-DF2, so their agreement shows little. RPBE has no dispersion, so it binds large fragments too weakly, to the slab and to each other. A star marks what is adsorbed. Energies are electronic, with no zero-point energy unless they say so. PET-MAD ran with D3 dispersion. The slab is Al60Ni30, with its lowest 50 atoms held, in a cell of 1.21 nm² by 25 Å, with a dipole correction. Its k-mesh is 2×2 shifted for structures and 3×3 for energies, which are extrapolated from a Gaussian smearing of 0.2 eV. Each energy had a search for lower electronic states. rev-vdW-DF2's also tested for a magnet, and the other methods have spin only where it found one. Each layer is the lowest that was found with every copy whole and touching the slab, and with no atom of the slab over about 1.8 Å from its site. It has to repeat with the cell, so an order that doesn't fit is missed. Copies may not come within bonding distance, of about 1.25 single bonds, except by metal, Si or B atoms, or as bare P. Nothing here tests a layer against breaking up, or against a compound of the film.", "known_errors": ["Against 9 binding energies of H, O and small molecules on Ru, Rh and Ir, derived from measurements, the mean absolute error was 0.33 eV (29% of the mean size) in rev-vdW-DF2, 0.49 (43%) in r²SCAN+rVV10, 0.33 (29%) in optB88-vdW and 0.29 (25%) in RPBE. In rev-vdW-DF2, all of them were too strong. RPBE's error is mostly that of NH₃ and two alkanes, which it binds too weakly or not at all. In rev-vdW-DF2, 7 differences between them of over 0.2 eV (0.61 on average) were 25% off, and 100% had the right sign. So rev-vdW-DF2 missed our pass mark (0.2 eV and 25%, with differences under 50% off and 85% right in sign). Trends between faces are barely tested. No measured case had a halogen, a precursor or a large ligand, or was on Mo or a compound.", "Against the 7 densest layers seen in vacuum on Ru and Rh, the mean absolute error was 0.10 of a layer (17% of the mean size) in rev-vdW-DF2, 0.14 (23%) in r²SCAN+rVV10, 0.10 (17%) in optB88-vdW and 0.08 (14%) in RPBE. Ours end where one more molecule binds by under 30 kT, partly at assumed temperatures, and Cl's and Br's were 56% and 31% too dense in rev-vdW-DF2, though slow sticking may limit the measured ones. Against 2 measured falls of binding with coverage on Ru, the mean absolute error was 0.18 eV (41% of the mean size) in rev-vdW-DF2, 0.15 (34%) in r²SCAN+rVV10, 0.18 (40%) in optB88-vdW and 0.07 (16%) in RPBE. So rev-vdW-DF2 met our pass mark (20% in the layers, and 0.2 eV and 50% in the falls). No measured case was of a large ligand, or on Mo or a compound.", "For 42 random fragments and faces, a search twice as long from another seed differed by 0.010 eV a copy on average over 216 counts (4% of their mean change with coverage), and 0.24 at worst, where no atom of the slab had moved by over 0.8 Å. Where one had, it was 0.037 eV a copy on average over 69 counts (11% of their mean change with coverage), and 0.23 at worst.", "In 54 random cases with no spin in the narrower cells, VASP's r²SCAN+rVV10 gave the changes in a copy's mean energy with coverage within 0.011 eV of this program's on average (2.4% of their mean size), and 0.05 eV at worst."], "search": "At each count the learned potential PET-MAD began 64 to 112 relaxations, of ordered and random arrangements and of changes to the lowest. Another learned potential also ranked the lowest, with short anneals. DFT relaxed up to 4 of each count, and a lower one may exist.", "reaction": "½ F2(g) → F*", "how_to_read": "A further copy's energy is the mean for those added since the row before. Structures have z from the clean slab's highest atom. Only the last listed copy vibrates, with everything else still, and it needn't be a typical one.", "clean_face_in_rev-vdW-DF2": {"sides_Å": [[11.72, 0.0], [-5.55, 10.32]], "repeats_of_its_smallest_cell": 5, "work_function_eV": 3.87, "highest_atoms_Å": "Ni -1.27 9.65 -1.27; Ni 0.83 1.39 -1.27; Ni 2.19 7.58 -1.27; Ni 5.64 5.52 -1.28; Ni 9.09 3.45 -1.27; Ni 6.43 2.92 -1.21; Ni 2.98 4.98 -1.21; Ni 9.88 0.86 -1.21; Ni -3.93 9.11 -1.21; Ni -0.48 7.05 -1.21; Al 5.34 1.11 0.00; Al 1.90 3.17 0.00; Al 3.25 9.36 0.00; Al 6.70 7.30 0.00; Al -1.56 5.23 0.00; Al 7.98 1.59 -0.06; Al 4.53 3.67 -0.06; Al 5.88 9.85 -0.06; Al -2.38 7.78 -0.06; Al 1.07 5.72 -0.06; Al 0.63 8.89 -0.01; Al 2.72 0.63 0.00; Al 4.08 6.82 0.00; Al 7.53 4.76 -0.01; Al -0.73 2.70 -0.01"}, "layers": [{"copies": 1, "per_nm²": 0.8, "each_further_copy_eV": {"rev-vdW-DF2": -4.81, "r²SCAN+rVV10": -5.05, "optB88-vdW": -4.91, "RPBE": -4.6, "range": "0.45 eV, 9% of their mean size (0.24 eV without RPBE)", "signs": "agree"}, "in_rev-vdW-DF2": {"copies_by_their_bonds": {"F to 1 Al": 1}, "bonds_to_the_slab_Å": {"F–Al": "1.70"}, "mean_bader_charge_e": -0.91, "work_function_eV": 4.21, "largest_move_of_a_slab_atom_Å": 0.31, "the_last_copy's_wavenumbers_cm-1": "94 97 551", "structure_Å": "F 7.28 4.33 1.89"}}, {"copies": 5, "per_nm²": 4.1, "each_further_copy_eV": {"rev-vdW-DF2": -4.68, "r²SCAN+rVV10": -4.89, "optB88-vdW": -4.78, "RPBE": -4.43, "range": "0.46 eV, 10% of their mean size (0.21 eV without RPBE)", "signs": "agree"}, "mean_of_all_copies_eV": {"rev-vdW-DF2": -4.71, "r²SCAN+rVV10": -4.92, "optB88-vdW": -4.8, "RPBE": -4.46}, "in_rev-vdW-DF2": {"copies_by_their_bonds": {"F to 1 Al": 3, "F to 2 Al": 2}, "bonds_to_the_slab_Å": {"F–Al": "1.69 to 1.91"}, "to_the_nearest_other_copy_Å": "3.04 to 5.10", "mean_bader_charge_e": -0.92, "work_function_eV": 5.23, "largest_move_of_a_slab_atom_Å": 0.35, "the_last_copy_is_bonded": "F to 1 Al", "the_last_copy's_wavenumbers_cm-1": "89 106 563", "structure_Å": "F 7.74 3.20 1.47; F 2.67 0.25 1.82; F -0.85 8.34 1.47; F 3.90 6.53 1.86; F -1.05 2.47 1.82"}}, {"copies": 8, "per_nm²": 6.6, "mean_of_all_copies_eV": {"rev-vdW-DF2": -4.63, "r²SCAN+rVV10": -4.89, "optB88-vdW": -4.72, "RPBE": -4.3}, "in_rev-vdW-DF2": {"copies_by_their_bonds": {"F to 2 Al": 7, "F to 1 Al": 1}, "bonds_to_the_slab_Å": {"F–Al": "1.70 to 1.93"}, "to_the_nearest_other_copy_Å": "2.43 to 3.16", "mean_bader_charge_e": -0.94, "work_function_eV": 4.69, "largest_move_of_a_slab_atom_Å": 0.87, "the_last_copy_is_bonded": "F to 1 Al", "the_last_copy's_wavenumbers_cm-1": "94 97 552", "structure_Å": "F 5.35 4.17 1.55; F 1.90 9.12 1.28; F 7.09 6.11 1.37; F -0.75 8.43 1.50; F 7.91 3.39 1.56; F 6.70 1.13 1.15; F -2.22 6.35 1.14; F 2.59 0.33 1.89"}}, {"copies": 10, "per_nm²": 8.3, "mean_of_all_copies_eV": {"rev-vdW-DF2": -4.63, "r²SCAN+rVV10": -4.87, "optB88-vdW": -4.72, "RPBE": -4.3}, "in_rev-vdW-DF2": {"copies_by_their_bonds": {"F to 2 Al": 8, "F to 1 Al": 2}, "bonds_to_the_slab_Å": {"F–Al": "1.69 to 1.91"}, "to_the_nearest_other_copy_Å": "2.41 to 3.08", "mean_bader_charge_e": -0.93, "work_function_eV": 5.25, "largest_move_of_a_slab_atom_Å": 0.85, "the_last_copy_is_bonded": "F to 2 Al", "the_last_copy's_wavenumbers_cm-1": "235 342 402", "structure_Å": "F 5.35 4.19 1.53; F -0.81 8.57 1.55; F 1.12 6.75 1.53; F -2.22 6.43 1.09; F -1.02 2.73 1.85; F 7.10 6.13 1.33; F 6.71 1.12 1.14; F 7.88 3.39 1.54; F 0.09 -0.14 1.98; F 7.56 -1.14 1.31"}}, {"copies": 13, "per_nm²": 10.8, "mean_of_all_copies_eV": {"rev-vdW-DF2": -4.59, "r²SCAN+rVV10": -4.84, "optB88-vdW": -4.69, "RPBE": -4.25}, "in_rev-vdW-DF2": {"copies_by_their_bonds": {"F to 2 Al": 12, "F to 1 Al": 1}, "bonds_to_the_slab_Å": {"F–Al": "1.70 to 1.97"}, "to_the_nearest_other_copy_Å": "2.43 to 3.06", "mean_bader_charge_e": -0.93, "work_function_eV": 5.14, "largest_move_of_a_slab_atom_Å": 1.05, "the_last_copy_is_bonded": "F to 2 Al", "the_last_copy's_wavenumbers_cm-1": "189 240 412", "structure_Å": "F 2.23 9.29 1.16; F 4.61 5.18 1.46; F 7.37 6.27 1.03; F 1.10 0.25 1.58; F -0.08 8.27 1.59; F 6.70 1.16 1.23; F 3.08 3.14 1.04; F -2.62 8.77 1.69; F 7.77 3.53 1.46; F -1.85 6.16 1.36; F 3.93 0.89 1.36; F -1.08 2.38 1.89; F 2.35 6.41 1.44"}}, {"copies": 15, "per_nm²": 12.4, "mean_of_all_copies_eV": {"rev-vdW-DF2": -4.56, "r²SCAN+rVV10": -4.82, "optB88-vdW": -4.67, "RPBE": -4.2}, "in_rev-vdW-DF2": {"copies_by_their_bonds": {"F to 2 Al": 15}, "bonds_to_the_slab_Å": {"F–Al": "1.78 to 1.93"}, "to_the_nearest_other_copy_Å": "2.40 to 2.69", "mean_bader_charge_e": -0.93, "work_function_eV": 4.96, "largest_move_of_a_slab_atom_Å": 1.05, "the_last_copy's_wavenumbers_cm-1": "195 288 428", "structure_Å": "F 7.22 6.31 1.10; F 2.36 9.15 1.45; F 4.94 2.94 1.56; F 7.86 3.85 1.55; F 0.61 0.23 1.65; F 2.27 2.15 1.40; F -0.48 8.50 1.62; F 0.62 10.12 0.01; F -2.07 6.44 1.20; F 7.15 1.43 1.60; F 9.97 2.32 1.59; F 4.13 0.70 0.95; F -2.85 9.16 1.73; F 4.32 5.55 1.45; F 1.34 6.72 1.54"}}, {"copies": 20, "per_nm²": 16.5, "mean_of_all_copies_eV": {"rev-vdW-DF2": -4.48, "r²SCAN+rVV10": -4.75, "optB88-vdW": -4.59, "RPBE": -4.09}, "in_rev-vdW-DF2": {"copies_by_their_bonds": {"F to 2 Al": 16, "F to 3 Al": 3, "F to 1 Al": 1}, "bonds_to_the_slab_Å": {"F–Al": "1.70 to 2.02"}, "to_the_nearest_other_copy_Å": "2.35 to 2.57", "mean_bader_charge_e": -0.92, "work_function_eV": 5.26, "largest_move_of_a_slab_atom_Å": 1.55, "the_last_copy_is_bonded": "F to 2 Al", "the_last_copy's_wavenumbers_cm-1": "221 429 453", "structure_Å": "F 4.71 9.86 1.73; F 7.09 8.12 1.06; F 4.58 7.62 0.90; F 2.69 2.28 1.11; F -2.15 7.48 1.92; F 0.62 4.07 0.63; F 8.32 2.34 1.48; F 8.39 5.98 0.28; F 5.14 2.36 1.32; F -2.06 4.68 1.76; F 6.78 0.46 0.57; F 2.43 8.93 1.39; F 0.07 6.06 1.84; F 6.97 4.42 1.69; F 2.45 6.21 1.52; F 4.53 4.92 1.65; F -0.78 2.23 1.46; F 3.30 -0.19 1.79; F 1.02 0.40 1.71; F -0.02 8.91 1.71"}}, {"copies": 21, "per_nm²": 17.4, "mean_of_all_copies_eV": {"rev-vdW-DF2": -4.46, "r²SCAN+rVV10": -4.73, "optB88-vdW": -4.58, "RPBE": -4.06}, "in_rev-vdW-DF2": {"copies_by_their_bonds": {"F to 2 Al": 17, "F to 3 Al": 4}, "bonds_to_the_slab_Å": {"F–Al": "1.76 to 2.42"}, "to_the_nearest_other_copy_Å": "2.27 to 2.59", "mean_bader_charge_e": -0.92, "work_function_eV": 4.99, "largest_move_of_a_slab_atom_Å": 1.78, "the_last_copy_is_bonded": "F to 3 Al", "the_last_copy's_wavenumbers_cm-1": "205 246 452", "structure_Å": "F 5.03 8.43 0.60; F 0.17 0.19 1.48; F 8.73 -0.10 1.57; F 3.27 6.97 1.50; F -1.20 2.24 1.52; F -4.49 7.63 1.69; F 0.83 7.98 1.74; F 8.04 2.65 1.73; F 2.47 0.01 1.98; F 5.11 -0.14 1.54; F 8.33 6.07 0.10; F 1.68 2.64 1.71; F 6.58 4.72 1.57; F 3.90 4.16 1.82; F 1.46 5.40 1.92; F 0.05 4.17 0.47; F -1.87 8.03 1.81; F 5.58 2.47 0.98; F -2.19 4.83 1.57; F 3.46 1.68 0.38; F 6.98 0.55 0.10"}}, {"copies": 23, "per_nm²": 19.0, "mean_of_all_copies_eV": {"rev-vdW-DF2": -4.39, "r²SCAN+rVV10": -4.66, "optB88-vdW": -4.5, "RPBE": -3.97}, "in_rev-vdW-DF2": {"copies_by_their_bonds": {"F to 2 Al": 20, "F to 3 Al": 3}, "bonds_to_the_slab_Å": {"F–Al": "1.75 to 2.33"}, "to_the_nearest_other_copy_Å": "2.29 to 2.48", "copies_under_a_slab_atom": 1, "mean_bader_charge_e": -0.92, "work_function_eV": 5.33, "largest_move_of_a_slab_atom_Å": 1.54, "the_last_copy_is_bonded": "F to 2 Al", "the_last_copy's_wavenumbers_cm-1": "272 415 468", "structure_Å": "F 4.63 8.74 0.51; F 10.44 2.11 1.45; F 1.78 2.47 1.74; F -3.69 7.80 1.57; F 3.53 1.77 0.21; F 0.16 3.97 0.49; F 5.79 6.90 1.24; F 8.64 0.03 1.51; F -1.25 8.22 1.66; F 8.05 2.72 1.75; F 3.42 6.88 1.73; F 1.73 5.13 2.22; F 8.20 5.96 -0.02; F 0.04 10.30 1.42; F 4.04 4.02 1.88; F -2.16 4.84 1.49; F 7.19 0.84 -0.14; F -0.09 6.22 1.05; F 1.22 8.05 1.90; F 5.65 2.45 0.98; F 6.60 4.65 1.55; F 0.35 0.16 1.45; F 2.79 -0.02 1.72"}}, {"copies": 24, "per_nm²": 19.9, "mean_of_all_copies_eV": {"rev-vdW-DF2": -4.34, "r²SCAN+rVV10": -4.61, "optB88-vdW": -4.45, "RPBE": -3.92}, "in_rev-vdW-DF2": {"copies_by_their_bonds": {"F to 2 Al": 21, "F to 3 Al": 2, "F to 1 Al": 1}, "bonds_to_the_slab_Å": {"F–Al": "1.70 to 2.36"}, "to_the_nearest_other_copy_Å": "2.34 to 2.52", "copies_under_a_slab_atom": 4, "mean_bader_charge_e": -0.91, "work_function_eV": 5.2, "largest_move_of_a_slab_atom_Å": 1.64, "the_last_copy_is_bonded": "F to 2 Al", "the_last_copy's_wavenumbers_cm-1": "267 397 423", "structure_Å": "F -1.57 6.52 1.44; F 1.35 9.93 -0.01; F 2.46 8.73 1.66; F 5.37 1.08 1.56; F -3.09 8.32 2.20; F 8.18 0.86 1.74; F -0.38 4.39 0.58; F 3.39 2.32 0.66; F 5.55 7.36 1.92; F -3.44 7.26 0.08; F 1.92 0.39 1.54; F 8.62 4.85 0.32; F 4.24 8.39 0.03; F 1.81 4.09 1.50; F 7.31 3.29 1.83; F 10.56 -0.25 1.93; F 6.69 8.94 0.58; F 0.06 1.98 1.65; F 5.09 4.24 1.52; F 7.36 5.83 2.10; F 9.61 2.88 1.46; F 0.99 6.65 1.72; F 3.48 6.24 1.62; F -0.40 8.75 1.68"}}], "denser_layers": "With 25 copies PET-MAD's relaxations left no such layer: one of the slab's atoms left its site (64 starts). DFT didn't try that count. So the last row is where the search ended, and a real layer may saturate before or after it.", "lower_structures": ["In rev-vdW-DF2, with 20 in the cell, a start in which one of the slab's atoms left its site ended 0.25 eV a cell lower, so that layer is at best metastable."], "whether_the_methods_agree_on_further_copies": {"margin_eV": 0.05, "on_each_member's_sign": {"agree": 2, "disagree": 0}, "on_each_pair's_order": {"agree": 1, "disagree": 0}}, "doubts": ["Some of these results are doubtful; see the notes after them."], "notes_on_the_results": {"doubts": ["With 8, 10, 13, 15, 20, 21, 23, 24 in the cell, atoms of the slab move by up to 1.8 Å, which the listed structures don't show. So those energies include a lifting of atoms or a rebuilding of the face, which wasn't searched for itself. They can lie several eV a cell above the lowest, so no further copy's energy is listed between such a row and the next."]}, "run_times": ["a search for a fragment's layers with the learned potential PET-MAD (115 atoms): 5,682 s on 16 vCPUs (AMD EPYC).", "anneals by molecular dynamics, and relaxations with a learned potential, and not DFT, 10 runs (91 to 114 atoms): 106 to 126 s each on one shared H100.", "relaxations with a learned potential, and not DFT, 10 runs (91 to 114 atoms): 1 to 4 s each on one shared H100.", "rev-vdW-DF2 relaxation of a slab in our DFT code, 41 runs (90 to 114 atoms): 31 to 284 s each on 16 vCPUs (AMD EPYC, Intel Xeon).", "rev-vdW-DF2 single point on a slab in our DFT code, with a search for lower electronic states, 12 runs (90 to 114 atoms): 43 to 881 s each on 16 vCPUs (AMD EPYC, Intel Xeon).", "r²SCAN+rVV10 single point on a slab in our DFT code, with a search for lower electronic states, 11 runs (90 to 114 atoms): 118 to 370 s each on 16 vCPUs (AMD EPYC, Intel Xeon).", "optB88-vdW single point on a slab in our DFT code, with a search for lower electronic states, 11 runs (90 to 114 atoms): 32 to 198 s each on 16 vCPUs (AMD EPYC, Intel Xeon).", "RPBE single point on a slab in our DFT code, with a search for lower electronic states, 11 runs (90 to 114 atoms): 36 to 116 s each on 16 vCPUs (AMD EPYC, Intel Xeon).", "rev-vdW-DF2 force constants of an adsorbate by finite differences in our DFT code, 10 runs (91 to 114 atoms): 79 to 283 s each on 16 vCPUs (AMD EPYC, Intel Xeon)."]}